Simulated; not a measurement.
{"formula": "Sr5Ga2P6", "space_group": "Pbam", "property": "effective masses", "method": {"name": "r²SCAN+rVV10 without spin–orbit coupling or phonons, as the bare bands' conductivity masses, averaged over each edge's carriers at 300 K", "program": "The DFT code and BoltzTraP2 26.3.1"}, "notes": ["A carrier's mass is the harmonic mean over directions.", "The distance to the next band is the least at one k-point, among the states within 0.1 eV of the edge.", "Values are capped at 50 mₑ. A heavier mass is only rough, and the interpolation's noise can make it far too light.", "Coordinates of k are in the reciprocal axes of the conventional cell."], "caution": "Some of these results are doubtful; see the notes after them.", "structure": {"cell": {"a": 11.736, "b": 13.356, "c": 4.13}, "sites": [["Sr", "2a", 0, 0, 0], ["Sr", "4g", 0.0818, 0.2581, 0], ["Sr", "4g", 0.1754, 0.5153, 0], ["Ga", "4h", 0.1813, 0.7127, 0.5], ["P", "4g", 0.1636, 0.8101, 0], ["P", "4h", 0.0093, 0.4161, 0.5], ["P", "4h", 0.1589, 0.1037, 0.5]], "relaxed_in": "r²SCAN+rVV10", "starting_structure": "a calculated one from the Alexandria database"}, "values": {"electron_mass_mₑ": 0.39, "electron_masses_by_direction_mₑ": {"along c": 0.18, "along b": 0.84, "along a": 1.1}, "electron_density_of_states_mass_mₑ": 0.87, "effective_density_of_conduction_states_at_300_K_per_cm3": 2e+19, "conduction_bottom_at": "near k = (0, 0.37, 0)", "distance_to_the_next_conduction_band_eV": 0.0, "hole_mass_mₑ": 0.68, "hole_masses_by_direction_mₑ": {"along c": 0.26, "along b": 2.1, "along a": "over 50"}, "hole_density_of_states_mass_mₑ": 2.4, "effective_density_of_valence_states_at_300_K_per_cm3": 9.2e+19, "valence_top_at": "near k = (0, 0.37, 0)", "distance_to_the_next_valence_band_eV": 0.0}, "ground_state": {"method": "r²SCAN+rVV10", "program": "dft", "energy_above_hull_meV_per_atom": 18, "magnetic_order": "none"}, "notes_on_the_results": {"notes": ["Holes, whose edge lies at a point near k = (0, 0.37, 0): 0.26 mₑ along c, 2.10 along b and 74 along a, with a harmonic mean of 0.68. Their density-of-states mass, with all bands and valleys, is 2.38 mₑ. At the edge's own wavevector, the next band lies 0.01 eV lower. Among the states within 0.1 eV of the edge, that vertical distance falls to zero.", "The gap of these bands, 0.32 eV, is well under HSE06's with spin–orbit coupling, 0.73, so a light band's mass is probably too light.", "The remaining notes are on the crystal's structure and ground state.", "In r²SCAN+rVV10, a gap as narrow as this crystal's is often half the real one, or less."], "on_the_method": {"known_error": "These bands' gap is far from HSE06's, which our tests don't cover, and a light band's mass can then be off by a factor of two or more."}}, "run_times": {"this_property": ["r²SCAN+rVV10 single point with band energies, 7 runs (26 atoms, 40 k-points): from 11 s (bands at 1 k-point) to 59 s (bands at 320 k-points) on 16 vCPUs (AMD EPYC), summing to 4.0 min.", "BoltzTraP2, band interpolation and Boltzmann transport (26 atoms, 6 bands, 487 irreducible k-points): 9 s on 4 vCPUs (AMD EPYC).", "Together these used 65 vCPU-minutes."]}}